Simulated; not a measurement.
{"formula": "Cu2O3", "space_group": "R-3c", "property": "a calculation that gave no result", "of": {"calculation": "magnetocrystalline anisotropy", "settings": {"functional": "r2SCAN", "self-consistent": false}}, "method": {"name": "magnetocrystalline anisotropy, for the crystal as relaxed in r²SCAN", "program": "dft"}, "notes": ["The remaining notes are on the crystal's structure and ground state.", "r²SCAN can choose the wrong magnetic order, or give one to a crystal that really has none."], "caution": "The crystal's structure or ground state is in some doubt; see the notes after the results.", "structure": {"cell": {"a": 4.915, "c": 13.437}, "sites": [["Cu", "12c", 0, 0, 0.1521], ["O", "18e", 0.3055, 0, 0.25]], "relaxed_in": "r²SCAN", "starting_structure": "a calculated one from the Alexandria database"}, "ground_state": {"method": "r²SCAN", "program": "dft", "energy_above_hull_meV_per_atom": 66, "magnetic_order": "antiferromagnetic"}, "notes_on_the_results": {"notes": ["The anisotropy is not settled, since the spins' response to spin–orbit coupling comes out unstable. An unstable response may be the method's fault, or the calculated collinear order may be no minimum.", "The remaining notes are on the crystal's structure and ground state.", "Without a U, the gap in r²SCAN of a compound with moments on an open d shell can be several times too narrow."]}, "run_times": {"this_calculation": ["r²SCAN single point with force-theorem magnetic anisotropy, stopped by an error, 3 runs (10 atoms, 196 k-points, spin-polarised): 17 to 22 s each on 16 vCPUs (AMD EPYC), summing to 58 s."]}}